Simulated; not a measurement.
{"formula": "Ca2Pd3ZnSi4", "space_group": "P-4m2", "property": "orbital make-up of the electronic states", "method": {"name": "r²SCAN, with Löwdin's projections of the states", "program": "our DFT code", "known_error": "In our tests on 61 crystals, our DFT code and VASP agreed within 0.05 eV on a centre and 1 point on a share nine times in ten, but another choice of orbitals often changes a share by 10 to 60% of itself, and typically moves a centre by 0.1 eV, or by 0.3 for an early metal's d and 0.7 for a metal's p."}, "notes": ["Our DFT code projects the states on free atoms' orbitals, made orthogonal by Löwdin's method, and our own script averages over energy, so counts and shares are approximate.", "A shell's centre is the mean energy of the middle 80% of its filled states, over all its element's atoms, and its marks are the means around their 10% and 90% points. Its count includes its share of the bonds, so a formally empty shell has one too.", "In our tests against measurement (in arXiv:1505.05245 and arXiv:2007.11150), r²SCAN put the d states of Zn and Cd 1.6 to 3.2 eV too high.", "Energies are from the Fermi level, and states are counted down to −12 eV, or −17 for Zn 3d and Si 3p. A shell may have gaps between its marks, so its centre is a mean and needn't be a level. Weight in a distant band can pull a mark far out, and the centre too.", "Densities of states are of both spins, and are converged to about 5%, except beside narrow peaks and in dips. Those at the Fermi level are averaged over about 0.1 eV, so beside a steep edge they take in its tail.", "The rest of the states lies in shells that aren't named, such as most elements' outer s, or in no orbital, as between the atoms. Most metals' empty p shells aren't projected on, so their neighbours' counts and shares take in part of that weight.", "The empty d shell of Ca is projected on for the shares, and not for the counts.", "The d shell of Ca is wide enough to take in part of the neighbours' states, so its weight at the Fermi level can be too high."], "structure": {"cell": {"a": 4.141, "c": 10.178}, "sites": [["Ca", "2g", 0, 0.5, 0.25], ["Pd", "1a", 0, 0, 0], ["Pd", "2g", 0, 0.5, 0.6253], ["Zn", "1b", 0.5, 0.5, 0], ["Si", "1c", 0.5, 0.5, 0.5], ["Si", "1d", 0, 0, 0.5], ["Si", "2g", 0, 0.5, 0.8633]], "relaxed_in": "r²SCAN", "starting_structure": "a calculated one from the Alexandria database"}, "values": {"filled_shells": {"Pd 4d": {"electrons_per_atom": 9.3, "centre_eV": -4.14, "lower_mark_eV": -5.9, "upper_mark_eV": -2.2}, "Zn 3d": {"electrons_per_atom": 9.9, "centre_eV": -7.57, "lower_mark_eV": -8.0, "upper_mark_eV": -7.1}, "Si 3p": {"electrons_per_atom": 3.2, "centre_eV": -3.21, "lower_mark_eV": -6.6, "upper_mark_eV": -0.5}}, "states_at_the_fermi_level_per_eV_per_atom": 0.35, "mean_states_per_eV_per_atom_in_ranges_from_the_fermi_level": {"−1.5 to 0 eV": 0.46, "−0.3 to 0 eV": 0.38, "0 to 0.3 eV": 0.34, "0 to 1.5 eV": 0.3}, "shares_at_the_fermi_level_percent": {"Si 3p": 50, "Ca 3d": 18, "Pd 4d": 17, "Zn 3d": 1, "the rest": 14}, "states_at_the_fermi_level_per_eV_per_atom_of_its_element": {"Ca 3d": 0.32, "Pd 4d": 0.21, "Zn 3d": 0.018, "Si 3p": 0.45}}, "ground_state": {"method": "r²SCAN", "program": "our DFT code", "energy_above_hull_meV_per_atom": 53, "magnetic_order": "none"}, "notes_on_the_results": {"notes": ["Within 1.5 eV of the Fermi level the density of states, per eV and atom and averaged over about 0.1 eV, is highest (0.52) at −0.80 eV. Within 1.5 eV of the Fermi level it is lowest (0.25) at +1.25 eV."]}, "run_times": {"this_property": ["Our DFT code, r²SCAN single point with density of states, 2 runs (10 atoms, 324 k-points, 1,792-point k-mesh for the density of states): 25 to 28 s each on 16 vCPUs (AMD EPYC).", "Of these, the runs added for the analysis of the shells (methods run: r²SCAN) used 7.5 vCPU-minutes.", "Of these, the runs added for the analysis of the Fermi level (methods run: r²SCAN) used 6.7 vCPU-minutes.", "A calculation may also rest on runs that weren't added for it."]}}